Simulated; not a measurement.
{"formula": "AgCl", "space_group": "Fm-3m", "property": "relaxed structure and ground state", "method": {"name": "r²SCAN", "program": "VASP 6.6.1", "in_general": "The crystal is relaxed with density functional theory in VASP, a plane-wave PAW code, using r²SCAN, a meta-GGA functional, with spin. DFT starts from a learned potential's guess (PET-MAD or PET-OMat) where that lies near the starting structure, and from the starting structure too where the guess goes far. A few collinear magnetic orders are tried wherever a moment survives, and the relaxation keeps the starting symmetry unless such an order lowers it. All this is at 0 K, for perfectly ordered crystals, without zero-point energy, spin–orbit coupling, a Hubbard U or long-range dispersion forces. VASP gives the energies, forces and stresses, and our own optimiser moves the atoms and the cell, with the stress corrected for the finite cutoff."}, "values": {"volume_Å3_per_atom": 21.33, "density_g_per_cm3": 5.58, "formation_energy_eV_per_atom": -0.637, "cohesive_energy_eV_per_atom": 2.71, "band_gap_eV": 1.48, "least_direct_gap_eV": 3.56, "magnetic_order": "none"}, "structure": {"cell": {"a": 5.546}, "sites": [["Ag", "4a", 0, 0, 0], ["Cl", "4b", 0.5, 0.5, 0.5]], "relaxed_in": "r²SCAN", "starting_structure": "a measured one from the Crystallography Open Database", "before_relaxation": {"space_group": "Fm-3m", "cell": {"a": 5.546}, "sites": [["Ag", "4a", 0, 0, 0], ["Cl", "4b", 0.5, 0.5, 0.5]]}}, "measured": ["Measured at an unlisted temperature: a = 5.546 Å (Hull and Keen, Physical Review B, 1999; COD 9011666). The relaxed volume is the same."], "notes_on_the_results": {"notes": ["Relaxed AgCl: space group Fm-3m, 2 atoms in the primitive cell, 21.33 Å³ per atom, 5.58 g/cm³", "Neighbours: Ag has 6 Cl at 2.77 Å [AgCl₆ octahedron]. Cl has 6 Ag at 2.77 Å. The shortest Ag–Ag distance is 3.92 Å.", "Formation energy: −0.637 eV per atom, from fcc Ag (space group Fm-3m) and Cl₂ molecules.", "Cohesive energy: 2.71 eV per atom, from free atoms. The elements' own are Ag 2.87, Cl 1.28.", "Magnetism: no moments survive from a start with parallel spins.", "Band gap (r²SCAN): 1.48 eV, indirect, from L to Γ. The least direct gap is 3.56 eV, at a point near k = (0.11, 0.11, 0). Here k is in the reciprocal axes of the conventional cell."]}, "run_times": {"this_calculation": ["VASP, r²SCAN single point, 2 runs (2 atoms): 16 s (5×5×5 k-mesh, spin-polarised, light settings) and 18 s (432 k-points) on 4 vCPUs (AMD EPYC).", "The learned potential PET-OMat, finite-difference Hessian to precondition DFT's relaxation (2 atoms): 8 s on 4 vCPUs (AMD EPYC).", "VASP, r²SCAN relaxation (2 atoms, 5×5×5 k-mesh, 3 steps): 37 s on 4 vCPUs (AMD EPYC).", "VASP, r²SCAN single point with band energies (2 atoms, 6×6×6 k-mesh, bands at 144 k-points): 65 s on 4 vCPUs (AMD EPYC).", "Together these used 9.6 vCPU-minutes."]}}